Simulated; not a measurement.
{"series": "The residual resistivity of TiSi2 (C49) with defects, about 6 for each 100 of all the crystal's sites", "what_changes": "the defect", "about": "These values are gathered from the members' own records, and the series may have further members that aren't given here. A pair of members is compared in the methods that have both. The methods disagree on it if two put it in opposite orders, each by more than any stated margin, and it's otherwise too close to tell if one is within that margin. Signs are counted likewise. A percentage is null where the mean size is within the margin. Agreement between methods doesn't show that they're right.", "quantities": [{"quantity": "the residual resistivity, in µΩ·cm", "methods_and_checks": [{"for": ["O between the sites"], "about": "The Kubo–Greenwood formula on plane-wave DFT in VASP, with our own extrapolation from an added scattering rate η to none, in three random supercells of about 200 sites, with their atoms at rest after relaxations by a learned potential and then PBEsol. That potential alone chose the place between the sites. The cells' scatter leaves a value unsure by several per cent or more, in all the methods alike, so close members' order is unsure. We didn't calculate whether a crystal would hold so much disorder. We compared about 680 of our results with about 3 defects for each 100 sites, in PBEsol, with the dilute limit by another method and program, which they needn't match exactly. In hosts with ample carriers, about 530 defects with no spin gave a median of 0.99 times that limit, with four fifths between 0.78 and 1.22 times, and all between 0.3 and 2.5. Another 70 weak scatterers, whose limit is under 5 µΩ·cm, gave 0.8 to 2.3 times, and 34 that were run with spin 0.2 to 1.9. In semimetals and other hosts with few carriers, 46 gave 0.1 to 3.3 times. That leaves out the cases that we call unresolved and ten whose guests lay in another place, and no larger amount was compared. The functionals share these errors, so their spread is no bound on them. This method narrowly passed its lab check on crystals. r²SCAN (or PBEsol, for three with moments) was off by a factor of 1.32 on average, where our limit for passing is 1.35, against the measured residual resistivities of 21 crystals with 2 to 26% of vacancies or solutes. It gave 0.6 to 1.3 times the measured value, but 3.5 times for one nitride whose perfect crystal is unstable. It put in the right order all ten pairs that differ only in amount, and whose measured values differ by over 20%. None had interstitials or exchanged atoms, and none was of NiAl, TiN, Ru, Mo, Rh or Ir."}, {"for": ["O between the sites", "Si on sites of Ti", "Ti on sites of Si", "vacancies on sites of Si", "vacancies on sites of Ti"], "about": "The Kubo–Greenwood formula on plane-wave DFT in VASP, with our own extrapolation from an added scattering rate η to none, in three random supercells of about 200 sites, with their atoms at rest after relaxations by a learned potential and then PBEsol. The cells' scatter leaves a value unsure by several per cent or more, in all the methods alike, so close members' order is unsure. We didn't calculate whether a crystal would hold so much disorder. We compared about 680 of our results with about 3 defects for each 100 sites, in PBEsol, with the dilute limit by another method and program, which they needn't match exactly. In hosts with ample carriers, about 530 defects with no spin gave a median of 0.99 times that limit, with four fifths between 0.78 and 1.22 times, and all between 0.3 and 2.5. Another 70 weak scatterers, whose limit is under 5 µΩ·cm, gave 0.8 to 2.3 times, and 34 that were run with spin 0.2 to 1.9. In semimetals and other hosts with few carriers, 46 gave 0.1 to 3.3 times. That leaves out the cases that we call unresolved and ten whose guests lay in another place, and no larger amount was compared. The functionals share these errors, so their spread is no bound on them. This method narrowly passed its lab check on crystals. r²SCAN (or PBEsol, for three with moments) was off by a factor of 1.32 on average, where our limit for passing is 1.35, against the measured residual resistivities of 21 crystals with 2 to 26% of vacancies or solutes. It gave 0.6 to 1.3 times the measured value, but 3.5 times for one nitride whose perfect crystal is unstable. It put in the right order all ten pairs that differ only in amount, and whose measured values differ by over 20%. None had interstitials or exchanged atoms, and none was of NiAl, TiN, Ru, Mo, Rh or Ir."}], "members": [{"member": "O between the sites", "r²SCAN": 146.0, "PBEsol": 142.0, "LDA": 144.0}, {"member": "O between the sites", "r²SCAN": 126.0, "PBEsol": 127.0, "LDA": 127.0}, {"member": "Si on sites of Ti", "note": "In the relaxation up to 13 of a cell's atoms on sites moved by over 0.6 Å, so many of its defects may have changed their form, and the name says only how they began.", "r²SCAN": 145.0, "PBEsol": 141.0, "LDA": 143.0}, {"member": "Ti on sites of Si", "r²SCAN": 186.0, "PBEsol": 185.0, "LDA": 185.0}, {"member": "vacancies on sites of Si", "r²SCAN": 183.0, "PBEsol": 179.0, "LDA": 180.0}, {"member": "vacancies on sites of Ti", "r²SCAN": 165.0, "PBEsol": 164.0, "LDA": 166.0}], "agreement": {"margin": 2.0, "all methods": {"on_each_member's_sign": {"agree": 6, "disagree": 0}, "on_each_pair's_order": {"agree": 14, "disagree": 0, "too_close_to_tell": 1}}, "PBEsol against r²SCAN": {"on_each_member's_sign": {"agree": 6, "disagree": 0}, "on_each_pair's_order": {"agree": 14, "disagree": 0, "too_close_to_tell": 1}, "mean_difference": -2.17, "mean_absolute_difference_as_percent_of_the_mean_size": 1.6, "mean_absolute_difference_in_changes_between_members_as_percent_of_their_mean_size": 8.5}, "LDA against r²SCAN": {"on_each_member's_sign": {"agree": 6, "disagree": 0}, "on_each_pair's_order": {"agree": 14, "disagree": 0, "too_close_to_tell": 1}, "mean_difference": -1.0, "mean_absolute_difference_as_percent_of_the_mean_size": 1.1, "mean_absolute_difference_in_changes_between_members_as_percent_of_their_mean_size": 6.9}}}]}